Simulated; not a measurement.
{"formula": "Ca6RhGa2", "space_group": "P-62m", "property": "electric field gradients and quadrupole couplings", "method": {"name": "r²SCAN", "program": "dft", "known_error": "In our tests on 74 crystals, 83 quadrupole couplings of various elements lay typically 10% from the measured ones, and within 25% four times in five, though small ones can be far off."}, "notes": ["The gradients are for atoms at rest. Vzz is the tensor's principal value of largest size. A coupling is the size of eQVzz/h, for the isotope's tabulated quadrupole moment Q (Stone, IAEA, INDC(NDS)-0833, 2021). A site's number counts its element's sites in the structure's order."], "caution": "Some of these results are doubtful; see the notes after them.", "structure": {"cell": {"a": 8.415, "c": 4.122}, "sites": [["Ca", "3f", 0.4104, 0, 0], ["Ca", "3g", 0.757, 0, 0.5], ["Rh", "1a", 0, 0, 0], ["Ga", "2d", "1/3", "2/3", 0.5]], "relaxed_in": "r²SCAN", "starting_structure": "a calculated one from the Alexandria database"}, "values": {"sites": {"Ca1": {"Vzz_1e21_V_per_m2": 2.48, "asymmetry": 0.17, "isotope": "43Ca", "quadrupole_coupling_size_MHz": 2.44, "highest_NQR_line_MHz": 0.522}, "Ca2": {"Vzz_1e21_V_per_m2": 1.04, "asymmetry": 0.29, "isotope": "43Ca", "quadrupole_coupling_size_MHz": 1.02, "highest_NQR_line_MHz": 0.218}, "Rh": {"Vzz_1e21_V_per_m2": 4.18, "asymmetry": 0.0}, "Ga": {"Vzz_1e21_V_per_m2": 9.15, "asymmetry": 0.0, "Vzz_axis": "along c", "isotope": "69Ga", "quadrupole_coupling_size_MHz": 37.8, "highest_NQR_line_MHz": 18.9}}}, "ground_state": {"method": "r²SCAN", "program": "dft", "energy_above_hull_meV_per_atom": 42, "magnetic_order": "none"}, "notes_on_the_results": {"notes": ["By Löwdin's projections, Ga's p orbital along the axis of Vzz holds 0.76 electrons, and the two across it 1.03 each on average. These counts move charge from anions to cations, so they compare only between sites with like neighbours, and to about 0.03 electron. In our tests such counts followed large changes of a gradient, but not always those of about 10%.", "At Ca1, Ca2 and Rh, a coarser mesh of k-points may change the gradient by up to a quarter, or by 0.04 × 10²¹ V/m² where it is small."]}, "run_times": {"this_property": ["r²SCAN single point with electric field gradients (9 atoms, 2,000 k-points): 26 s on 16 vCPUs (AMD EPYC).", "r²SCAN single point with electric field gradients (9 atoms, 1,024 k-points): 43 s on 4 vCPUs (AMD EPYC).", "r²SCAN single point (9 atoms, 432 k-points): 29 s on 4 vCPUs (AMD EPYC).", "Together these used 12 vCPU-minutes."]}}